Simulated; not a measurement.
{"material": "amorphous SiO₂/largely crystalline HfO₂ with an oxide layer of 75% W and 25% Rb", "family": "dipole layers between amorphous silica and largely crystalline hafnia", "design": {"dopant": "W", "codopant": "Rb", "share": 25}, "added_cations_1e14_per_cm2": {"Rb": 1.81, "W": 5.44}, "method": "Learned potentials made this structure. NEP89 quenched the two films, and PET-MAD relaxed them, and then, with every mass set to 25 u, melted the middle of the stack at 5000 K, held it at 3200 K for 4.5 ps, cooled it to 1400 K in 9 ps and then to 100 K, and relaxed it. r²SCAN at 500 eV (PAW, Γ point, dipole correction) then relaxed it for up to 12 steps, towards 0.12 eV/Å. Atoms tagged 0 stayed where the potentials put them, and those tagged 2 moved as one body. The undoped stacks' and crystalline oxides' values were calculated beforehand in the DFT code, with the same PAW files. A threshold shift is the vacuum step of a blank, which is the same stack with a layer of HfO₂, less this stack's.", "check_against_measurements": "This method missed its check: for six elements, differences between mean shifts were 0.32 V off, where 0.25 was allowed and predicting no change gives 0.44. That supports a large change's direction, and not its size. The other quantities are unchecked. No measured shift was compared for Rb. No measured shift was compared for W.", "limits": "There is no silicon channel, gate metal or fixed charge, and the layer was put at the interface by hand. The potentials have no explicit long-range electrostatics. PET-MAD's energies favour large dipoles more than r²SCAN's do, so it probably exaggerates differences between layers. The slab's free faces can set its gap. The melt's height is fixed by an assumed volume for each oxide, which the added thickness mostly repeats.", "note": "This is one small glass. Its step scatters from glass to glass by 0.6 to 1.2 V, depending on the layer, so only the mean of many is a prediction. A state's shares are as the DFT code divides it among the atoms, and another division would give other shares.", "zero_of_the_shifts": "The blank only adds HfO₂ to HfO₂, which should shift nothing, yet its vacuum step lies 0.26 ± 0.05 V from that of the stack with no layer, for an unknown cause. So the zero of these shifts is unsure by about that much, and those from the blank were mostly more negative than the measured ones.", "threshold_shift_of_all_cells_V": {"mean": -0.943, "standard_error": 0.091, "cells": 125, "mean_from_the_stack_with_no_layer": -0.665}, "r2SCAN": {"vacuum_step_hafnia_less_silica_eV": 0.677, "slab_gap_eV": 2.642, "highest_filled_state_shares": {"O": 0.95, "Si": 0.0, "Hf": 0.05, "Rb": 0.0, "W": 0.0}, "lowest_empty_state_shares": {"O": 0.41, "Si": 0.0, "Hf": 0.04, "Rb": 0.0, "W": 0.55}, "threshold_shift_V": -2.17, "largest_force_left_eV_per_angstrom": 0.228, "dopants": {"Rb": {"effective_coordination_number": 7.06, "oxygen_bond_angstrom": 2.992, "share_of_its_oxygens_on_Si": 0.41, "share_of_its_oxygens_on_Hf": 0.29}, "W": {"effective_coordination_number": 4.35, "oxygen_bond_angstrom": 1.821, "share_of_its_oxygens_on_Si": 0.12, "share_of_its_oxygens_on_Hf": 0.48}}, "Si_O_Si_bridges": 44, "oxygens_on_one_Si": 7, "O_O_bonds": 0}, "HSE06_on_that_structure": {"vacuum_step_hafnia_less_silica_eV": 0.66, "slab_gap_eV": 3.62}, "structure_from_the_learned_potentials": {"cell_angstrom": [10.5, 10.5, 31.0], "elements": "O Si Si O O Si Si O O Si O O Si O O O O O Si O O O O O O O O O Si O O Si O O O Si Si O O O Si O O O Si O O Si O O Si Si Si O Si O O O O Si O O Si Si Si O Si Si O O O O Hf Hf O Hf Hf O O O Hf Hf O O O O O O O O O O Hf O O O Hf Hf Hf O O O O O O Hf O Hf O O O O O O O O O Hf Hf Hf O O O Hf O O O Hf O O Hf Hf Hf O O Hf O O Hf O O Hf O Hf O O O O O O Rb O W O O O O W O O W W W O O Rb O W O O O", "tags": "100010111110100100110000101010101110111100001000010111000110101000100110121112112212122212122221121221112221121211222221211111121211212222111122111111111111111111111111111", "positions_angstrom": [[10.177, 0.207, 10.016], [2.773, 7.508, 6.34], [5.548, 6.995, 7.144], [3.584, 1.217, 8.085], [5.463, 3.904, 17.186], [3.217, 6.475, 8.85], [10.422, 5.017, 10.844], [2.88, 2.276, 12.187], [4.801, 9.819, 9.572], [6.23, 9.39, 10.169], [8.39, 2.426, 9.46], [2.497, 7.604, 7.939], [2.388, 0.713, 11.792], [8.548, 8.969, 6.182], [0.393, 4.509, 6.918], [9.633, 9.208, 12.056], [6.854, 7.806, 7.656], [10.115, 5.268, 9.281], [4.042, 0.767, 9.496], [3.124, 4.826, 12.938], [9.142, 8.653, 8.752], [6.147, 5.694, 6.382], [2.276, 0.732, 5.952], [8.913, 0.657, 7.719], [1.406, 4.332, 11.092], [10.33, 0.14, 5.575], [0.83, 0.725, 12.281], [8.212, 4.478, 7.626], [9.894, 0.286, 11.608], [4.796, 1.503, 5.802], [9.342, 3.952, 11.455], [2.027, 4.667, 6.872], [3.127, 7.145, 10.401], [8.745, 1.466, 11.854], [5.111, 1.847, 10.05], [0.05, 9.358, 9.172], [5.434, 3.438, 9.874], [2.593, 0.76, 10.196], [6.446, 8.23, 11.114], [1.551, 7.892, 12.448], [6.69, 4.342, 7.083], [7.545, 0.778, 5.458], [4.416, 7.71, 6.188], [2.776, 3.269, 6.462], [8.257, 2.842, 11.019], [5.593, 3.934, 8.225], [2.401, 5.958, 5.904], [9.656, 5.201, 7.734], [9.346, 6.672, 7.123], [7.434, 2.243, 17.489], [8.824, 0.057, 6.187], [2.904, 3.869, 11.661], [0.156, 7.948, 11.674], [0.718, 8.311, 10.165], [1.202, 10.078, 6.28], [2.55, 5.073, 8.36], [4.798, 6.534, 8.504], [10.1, 6.415, 11.62], [4.103, 4.132, 10.552], [6.364, 1.635, 6.216], [6.746, 3.544, 10.916], [6.475, 1.238, 7.798], [6.313, 3.147, 18.336], [3.366, 1.736, 6.569], [7.773, 1.135, 8.781], [0.888, 9.844, 7.87], [3.037, 8.071, 11.808], [8.456, 7.984, 7.448], [6.737, 3.186, 5.97], [4.514, 7.024, 19.893], [7.34, 0.001, 9.868], [1.851, 8.677, 5.686], [6.272, 0.521, 20.263], [4.531, 2.109, 25.116], [6.268, 7.219, 21.731], [1.012, 8.199, 21.471], [1.188, 3.146, 21.419], [2.78, 0.961, 25.54], [6.844, 8.955, 19.582], [6.98, 9.147, 16.875], [2.778, 10.026, 24.012], [6.284, 10.025, 24.011], [3.002, 2.034, 21.163], [4.531, 3.362, 23.534], [10.385, 0.619, 18.03], [6.283, 8.652, 25.481], [9.781, 8.651, 25.492], [8.042, 8.614, 23.529], [0.984, 6.71, 19.996], [2.779, 6.213, 25.541], [2.596, 0.317, 18.108], [4.531, 0.637, 23.725], [9.778, 4.771, 24.017], [8.03, 5.89, 23.721], [6.282, 0.96, 25.539], [1.45, 4.174, 19.74], [4.569, 8.406, 21.421], [4.53, 7.36, 25.112], [2.627, 0.33, 20.196], [1.023, 8.614, 23.529], [8.033, 3.364, 23.532], [2.812, 7.249, 21.68], [6.098, 4.635, 21.888], [6.38, 9.712, 21.905], [1.03, 0.641, 23.723], [2.777, 4.773, 24.019], [4.529, 5.887, 23.726], [2.859, 5.783, 20.204], [9.698, 9.797, 21.625], [6.282, 3.402, 25.487], [2.698, 9.738, 21.907], [8.033, 0.64, 23.72], [2.769, 5.715, 18.034], [8.303, 0.871, 19.922], [1.03, 3.362, 23.536], [2.776, 8.653, 25.48], [6.281, 6.212, 25.539], [8.033, 2.107, 25.114], [6.281, 4.774, 24.016], [4.512, 5.571, 17.065], [4.532, 8.612, 23.529], [0.604, 1.406, 20.467], [9.81, 4.848, 18.44], [7.96, 8.26, 21.408], [4.058, 7.367, 12.854], [9.832, 7.711, 14.366], [8.027, 6.679, 19.904], [8.032, 7.36, 25.112], [10.028, 4.352, 21.714], [9.776, 3.399, 25.49], [6.153, 5.739, 20.228], [1.077, 4.481, 17.692], [1.027, 7.36, 25.113], [6.001, 1.767, 21.701], [9.778, 6.208, 25.541], [9.781, 10.022, 24.014], [9.78, 0.956, 25.542], [1.028, 5.888, 23.725], [4.716, 3.193, 21.426], [2.273, 2.826, 17.388], [3.358, 4.801, 15.533], [9.793, 5.649, 20.223], [2.78, 3.402, 25.492], [1.03, 2.107, 25.118], [0.849, 8.646, 16.632], [3.184, 9.767, 12.049], [2.784, 4.505, 21.894], [8.272, 3.975, 15.23], [1.116, 9.462, 19.89], [5.459, 2.036, 19.159], [7.056, 7.987, 13.819], [10.45, 2.818, 16.676], [1.438, 1.248, 17.103], [7.087, 4.179, 19.283], [4.465, 10.005, 20.08], [4.841, 6.779, 15.385], [6.208, 6.698, 17.909], [3.462, 6.183, 14.305], [0.538, 5.604, 16.11], [9.163, 8.967, 19.073], [7.479, 8.032, 18.061], [10.444, 7.344, 15.955], [9.87, 0.004, 19.762], [8.912, 7.296, 17.04], [4.48, 4.509, 19.83], [0.653, 3.246, 13.961], [8.715, 1.277, 15.056], [8.67, 2.587, 16.167], [2.077, 7.054, 14.789], [9.711, 7.227, 21.73], [1.615, 0.852, 15.442]]}, "structure_after_r2SCAN": {"cell_angstrom": [10.5, 10.5, 31.0], "elements": "O Si Si O O Si Si O O Si O O Si O O O O O Si O O O O O O O O O Si O O Si O O O Si Si O O O Si O O O Si O O Si O O Si Si Si O Si O O O O Si O O Si Si Si O Si Si O O O O Hf Hf O Hf Hf O O O Hf Hf O O O O O O O O O O Hf O O O Hf Hf Hf O O O O O O Hf O Hf O O O O O O O O O Hf Hf Hf O O O Hf O O O Hf O O Hf Hf Hf O O Hf O O Hf O O Hf O Hf O O O O O O Rb O W O O O O W O O W W W O O Rb O W O O O", "tags": "100010111110100100110000101010101110111100001000010111000110101000100110121112112212122212122221121221112221121211222221211111121211212222111122111111111111111111111111111", "positions_angstrom": [[10.169, 0.189, 10.026], [2.773, 7.508, 6.34], [5.548, 6.995, 7.144], [3.584, 1.217, 8.085], [4.98, 3.196, 17.251], [3.217, 6.475, 8.85], [10.421, 4.959, 10.842], [2.888, 2.147, 12.106], [4.836, 9.771, 9.491], [6.217, 9.424, 10.237], [8.397, 2.409, 9.474], [2.497, 7.604, 7.939], [2.401, 0.581, 11.76], [8.548, 8.969, 6.182], [0.393, 4.509, 6.918], [9.615, 9.146, 12.049], [6.854, 7.806, 7.656], [10.115, 5.268, 9.281], [4.038, 0.696, 9.475], [3.149, 4.665, 12.878], [9.142, 8.653, 8.752], [6.147, 5.694, 6.382], [2.276, 0.732, 5.952], [8.913, 0.657, 7.719], [1.383, 4.225, 11.046], [10.33, 0.14, 5.575], [0.852, 0.601, 12.272], [8.212, 4.478, 7.626], [9.886, 0.226, 11.624], [4.796, 1.503, 5.802], [9.31, 3.932, 11.436], [2.027, 4.667, 6.872], [3.13, 7.093, 10.428], [8.751, 1.418, 11.857], [5.099, 1.778, 10.043], [0.05, 9.358, 9.172], [5.418, 3.377, 9.871], [2.585, 0.59, 10.157], [6.368, 8.366, 11.313], [1.514, 7.892, 12.472], [6.69, 4.342, 7.083], [7.545, 0.778, 5.458], [4.416, 7.71, 6.188], [2.776, 3.269, 6.462], [8.246, 2.802, 11.046], [5.593, 3.934, 8.225], [2.401, 5.958, 5.904], [9.656, 5.201, 7.734], [9.346, 6.672, 7.123], [7.126, 1.772, 17.1], [8.824, 0.057, 6.187], [2.876, 3.753, 11.61], [0.149, 7.904, 11.654], [0.719, 8.295, 10.15], [1.202, 10.078, 6.28], [2.55, 5.073, 8.36], [4.798, 6.534, 8.504], [10.139, 6.37, 11.593], [4.06, 4.04, 10.487], [6.364, 1.635, 6.216], [6.718, 3.465, 10.919], [6.475, 1.238, 7.798], [5.969, 2.298, 18.186], [3.366, 1.736, 6.569], [7.773, 1.135, 8.781], [0.888, 9.844, 7.87], [3.03, 7.97, 11.889], [8.456, 7.984, 7.448], [6.737, 3.186, 5.97], [4.155, 6.064, 19.95], [7.348, -0.014, 9.857], [1.851, 8.677, 5.686], [5.838, -0.419, 20.16], [4.124, 1.168, 25.215], [5.867, 6.269, 21.817], [0.626, 7.29, 21.554], [0.756, 2.241, 21.503], [2.373, 0.02, 25.639], [6.498, 8.026, 19.682], [6.642, 8.34, 17.027], [2.371, 9.086, 24.112], [5.877, 9.084, 24.11], [2.567, 1.131, 21.221], [4.124, 2.421, 23.633], [10.038, -0.158, 18.116], [5.876, 7.712, 25.58], [9.374, 7.71, 25.591], [7.635, 7.673, 23.628], [0.609, 5.816, 20.08], [2.372, 5.272, 25.64], [2.249, -0.459, 18.205], [4.124, -0.303, 23.824], [9.372, 3.831, 24.116], [7.624, 4.949, 23.82], [5.875, 0.019, 25.638], [1.009, 3.275, 19.8], [4.201, 7.475, 21.506], [4.124, 6.419, 25.212], [2.234, -0.591, 20.302], [0.616, 7.673, 23.628], [7.626, 2.423, 23.631], [2.438, 6.329, 21.746], [5.718, 3.689, 21.979], [5.969, 8.801, 21.966], [0.623, -0.3, 23.823], [2.371, 3.832, 24.118], [4.123, 4.946, 23.825], [2.471, 4.862, 20.285], [9.294, 8.87, 21.659], [5.876, 2.461, 25.586], [2.301, 8.816, 21.999], [7.626, -0.3, 23.82], [2.397, 4.853, 18.106], [7.902, -0.072, 19.952], [0.623, 2.422, 23.636], [2.37, 7.712, 25.58], [5.874, 5.271, 25.639], [7.626, 1.167, 25.214], [5.874, 3.833, 24.115], [4.135, 4.92, 17.139], [4.125, 7.671, 23.628], [0.167, 0.496, 20.592], [9.421, 4.085, 18.459], [7.536, 7.333, 21.531], [3.928, 7.216, 13.003], [9.551, 7.126, 14.452], [7.638, 5.761, 19.983], [7.626, 6.419, 25.211], [9.616, 3.445, 21.8], [9.37, 2.459, 25.59], [5.778, 4.756, 20.309], [0.67, 3.678, 17.753], [0.62, 6.42, 25.213], [5.469, 0.856, 21.521], [9.371, 5.267, 25.641], [9.374, 9.081, 24.114], [9.374, 0.016, 25.641], [0.622, 4.948, 23.825], [4.238, 2.32, 21.59], [1.875, 2.045, 17.359], [3.223, 4.36, 15.395], [9.417, 4.759, 20.317], [2.374, 2.462, 25.591], [0.623, 1.166, 25.218], [0.493, 7.829, 16.826], [3.237, 9.67, 12.057], [2.343, 3.595, 21.987], [8.226, 3.097, 14.691], [0.729, 8.565, 19.963], [5.345, 0.913, 18.74], [7.01, 8.348, 14.132], [10.091, 2.011, 16.574], [1.084, 0.419, 17.176], [6.669, 3.224, 19.294], [4.043, 9.039, 20.116], [4.442, 6.498, 15.665], [5.89, 5.843, 17.968], [3.302, 5.929, 14.378], [0.304, 4.877, 16.136], [8.832, 8.074, 19.049], [7.168, 7.164, 18.146], [10.115, 6.597, 16.016], [9.484, -0.892, 19.827], [8.55, 6.438, 17.024], [4.064, 3.532, 19.96], [1.017, 2.842, 14.268], [8.377, 0.327, 14.909], [8.415, 1.803, 15.823], [1.753, 6.554, 14.744], [9.324, 6.313, 21.805], [1.279, -0.04, 15.532]]}, "run_times": ["melt and quench of 2 cells with the learned potential PET-MAD, 64 runs (171 atoms): 2,789 to 5,677 s each on 4 vCPUs (AMD EPYC, Intel Xeon).", "r²SCAN relaxation, 128 runs (171 atoms): 146 to 1,477 s each on 16 vCPUs (AMD EPYC, Intel Xeon).", "HSE06 single point, 4 runs (171 atoms): 483 to 1,180 s each on 16 vCPUs (AMD EPYC, Intel Xeon)."]}